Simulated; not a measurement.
{"material": "amorphous Si₅₇H₂₆N₁₇ at 2.455 g/cm³", "nominal_atomic_percent": {"H": 26.0, "N": 17.0, "Si": 57.0}, "how_its_cells_were_made": "Learned potentials (NEPs) cooled 6 melts of about 121 atoms (starting temperature 2800 to 3100 K) at 6.1 to 100 K/ps, at the stated density. Of several coolings of each, the amorphous one of lowest energy was annealed by the learned potential PET-MAD. The amorphous ones were 6 from NEP89. VASP, in r²SCAN+rVV10 without spin, then relaxed each glass's atoms at 0 K. Springs hindered gas molecules from forming while it was hot. The density is an input. So fast a quench leaves far more dangling bonds than a real film has, and the composition may really crystallise or unmix.", "cell": "Number 6 of 6. One cell's values scatter about the glass's.", "atoms_in_the_cell": {"H": 32, "N": 20, "Si": 69}, "structure": {"method": "A learned potential's quench, last relaxed in r²SCAN+rVV10 by our DFT code.", "cubic_cell_side_angstrom": 11.503, "positions_angstrom": {"H": [[6.51, 11.43, 10.81], [7.92, 4.76, 6.78], [9.94, 4.88, 6.77], [6.42, 5.4, 2.45], [1.62, 5.21, 11.28], [10.47, 2.05, 4.04], [9.2, 10.38, 2.73], [7.92, 6.5, 5.59], [8.9, 0.14, 6.36], [4.94, 7.17, 0.31], [5.83, 4.19, 0.23], [8.84, 3.36, 5.35], [4.16, 0.98, 5.51], [4.44, 0.2, 3.4], [5.96, 9.84, 1.06], [5.66, 6.19, 7.19], [8.41, 0.13, 4.24], [10.04, 9.58, 0.81], [4.58, 8.28, 4.12], [7.19, 2.05, 11.24], [9.1, 3.09, 9.31], [5.62, 0.06, 8.84], [4.44, 6.7, 2.9], [5.32, 2.21, 11.1], [3.23, 5.78, 1.12], [4.69, 8.99, 2.02], [7.21, 4.27, 4.38], [5.76, 6.61, 4.84], [3.21, 4.31, 11.03], [4.12, 6.5, 8.49], [4.01, 10.86, 7.18], [8.14, 9.01, 1.9]], "N": [[10.67, 9.94, 7.09], [9.08, 8.71, 10.09], [7.49, 6.85, 0.65], [7.81, 7.34, 8.1], [6.45, 9.98, 3.88], [6.37, 11.34, 6.28], [7.87, 10.28, 8.29], [6.21, 5.95, 9.87], [10.2, 7.24, 6.71], [6.23, 1.27, 3.91], [7.51, 4.55, 7.68], [5.6, 3.36, 9.07], [5.81, 2.71, 6.34], [8.78, 5.37, 10.05], [8.21, 9.11, 5.93], [3.72, 4.58, 10.14], [5.38, 8.71, 6.41], [7.5, 0.35, 1.69], [7.56, 1.61, 8.06], [6.27, 8.67, 10.13]], "Si": [[8.88, 3.72, 1.55], [8.5, 7.5, 6.51], [1.75, 1.02, 7.31], [5.5, 4.5, 10.33], [9.88, 7.02, 2.97], [7.69, 8.77, 9.1], [1.44, 5.3, 7.83], [10.2, 3.84, 5.74], [4.55, 1.6, 0.7], [2.63, 2.84, 0.9], [10.95, 5.13, 3.88], [1.69, 5.67, 4.11], [4.63, 9.32, 9.86], [3.05, 9.07, 4.6], [4.02, 3.61, 3.56], [10.41, 4.96, 9.58], [5.63, 1.2, 5.51], [2.68, 3.41, 6.97], [3.08, 0.98, 9.29], [0.33, 3.36, 8.78], [1.77, 0.85, 4.89], [2.08, 8.7, 6.73], [1.46, 2.18, 10.46], [0.37, 0.17, 1.66], [10.94, 0.86, 4.83], [10.91, 1.98, 7.04], [8.26, 1.65, 0.69], [2.99, 6.06, 9.35], [9.06, 9.96, 11.27], [0.71, 10.47, 7.77], [11.24, 8.52, 6.23], [7.03, 10.67, 0.47], [2.71, 8.08, 10.55], [9.59, 0.58, 10.57], [5.05, 6.97, 6.1], [7.69, 7.61, 2.21], [9.17, 1.76, 8.66], [6.68, 3.06, 7.78], [6.8, 0.08, 7.95], [0.28, 0.24, 10.88], [0.91, 9.64, 9.95], [7.24, 11.5, 3.38], [9.01, 10.3, 6.93], [1.11, 2.17, 2.46], [7.07, 4.14, 2.9], [1.99, 3.09, 4.51], [11.21, 8.64, 3.94], [0.17, 5.12, 0.09], [3.81, 11.16, 11.14], [4.59, 3.88, 5.79], [6.57, 9.74, 5.61], [3.47, 5.58, 2.57], [11.13, 3.84, 1.98], [10.69, 8.06, 10.03], [2.33, 10.51, 1.37], [11.03, 6.66, 8.15], [4.18, 9.42, 7.52], [10.86, 7.14, 0.74], [5.62, 2.31, 2.67], [2.71, 6.45, 6.06], [5.7, 8.64, 3.06], [6.22, 7.19, 11.06], [3.89, 3.1, 8.93], [10.55, 10.69, 3.26], [7.6, 5.8, 8.86], [1.55, 8.33, 1.04], [1.74, 7.83, 3.24], [3.12, 11.06, 3.48], [8.81, 5.76, 0.23]]}}, "density": {"method": "It's an input.", "g_per_cm3": 2.45}, "pressure": {"method": "The static pressure at that density, in r²SCAN+rVV10 by our DFT code.", "known_error": "It was within 1.5 GPa of VASP's in 19 films. It depends on the quench, and isn't a prediction of a deposited film's stress.", "gpa": 5.3}, "thermal_conductivity": {"method": "Calculated by the harmonic theory of Allen and Feldman, in r²SCAN+rVV10 without spin, by our plane-wave PAW DFT code. That relaxed the cell's atoms again at its volume, to 0.003 eV/Å, and found its force constants by perturbation theory, at 500 eV and the k-point (¼, ¼, ¼). They were interpolated to 4×4×4 wavevectors. The long-ranged forces of the Born charges are left out in this cell, where the filled and empty levels at that k-point, which may be a defect's, lie within 0.5 eV, and the levels there are smeared by 0.05 eV. A mode's diffusivity sums its couplings to the others by the heat flux, and we gave that sum's delta function a Gaussian's standard deviation of 1.3 meV, which is four spacings of the lower half of the modes. The modes have Bose–Einstein statistics, and the structure is frozen at every temperature. Anharmonicity, the long free paths of sound waves, any electrons' heat and a film's interfaces are left out.", "known_error": "It failed its check, and can read far too low. For 17 films of silicon nitride, silicon and carbon at room temperature, it gave a median 0.7 of the measured value, and 0.4 to 1.0 for eight in ten. It told them apart no better than one constant does. Hydrogenated silicon came out at a third of the measured value, and a bulk diamond-like carbon at under a tenth. Three carbon films read 0.8 to 1.5 at room temperature, and 0.4 to 0.9 at 100 K.", "cautions": ["Some of these results are doubtful; see the notes after them."], "at_300_k_w_per_m_k": 0.66, "along_x_y_and_z_at_300_k_w_per_m_k": [0.628, 0.692, 0.661], "by_temperature_w_per_m_k": {"100 K": 0.373, "150 K": 0.499, "200 K": 0.576, "250 K": 0.627, "300 K": 0.66, "400 K": 0.701, "500 K": 0.724, "600 K": 0.737}, "notes_on_the_results": {"cautions": ["In this cell, halving or doubling the Gaussian changes the value at 100 K by 11%."]}}, "run_times": ["r²SCAN+rVV10 relaxation, perturbation theory and Allen–Feldman sums in our DFT code (121 atoms): 695 s on 16 vCPUs (AMD EPYC)."]}